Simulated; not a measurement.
{"formula": "Hf2Mn3Al", "space_group": "R-3m", "property": "plasma frequency and Fermi velocity", "method": {"name": "r²SCAN", "program": "The DFT code and BoltzTraP2 26.3.1", "known_error": "In our tests on 28 metals, its plasma frequencies missed the measured ones by 13% in the median and were mostly too high, most of all in the magnets Fe and FeSn, at 1.7 and 2.6 times the measured."}, "notes": ["BoltzTraP2 interpolated the bands from 2289 irreducible k-points. The sums over the Fermi surface are at 300 K, without spin–orbit coupling, averaged over magnetic domains. The plasma frequency is Drude's, unscreened. All electrons are taken to have one mean free path λ, which isn't calculated. Correlations that make electrons heavier are left out.", "These are the figures of the magnetic order that is given, and can change much with that order.", "The remaining notes are on the crystal's structure and ground state.", "r²SCAN can give a metal moments that are too large, or that the real one lacks, and can choose the wrong order.", "r²SCAN's large moments on Mn made several metals' volumes over 5% too large in our tests."], "caution": "The crystal's structure or ground state is in some doubt; see the notes after the results.", "values": {"plasma_frequency_eV": 1.99, "rms_fermi_velocity_1e5_m_per_s": 1.77, "resistivity_times_mean_free_path_1e-16_ohm_m2": 23.6, "lowest_plasma_frequency_eV": 1.95, "highest_plasma_frequency_eV": 2.05, "resistivity_times_mean_free_path_along_best_axis_1e-16_ohm_m2": 22.1, "resistivity_times_mean_free_path_along_worst_axis_1e-16_ohm_m2": 24.4}, "structure": {"cell": {"a": 5.161, "c": 12.721}, "sites": [["Hf", "6c", 0, 0, 0.379], ["Mn", "9d", 0.5, 0, 0.5], ["Al", "3a", 0, 0, 0]], "relaxed_in": "r²SCAN", "starting_structure": "a calculated one from the Alexandria database"}, "ground_state": {"method": "r²SCAN", "program": "dft", "energy_above_hull_meV_per_atom": 14, "magnetic_order": "antiferromagnetic"}, "notes_on_the_results": {"notes": ["The plasma frequency is 1.95 eV in the ab plane and 2.05 along c, with a root mean square of 1.99. On their own k-mesh, these sums have 0.79 states per eV and atom at the Fermi level.", "The resistivity times λ is 24.4 × 10⁻¹⁶ Ω m² in the ab plane and 22.1 along c, with a harmonic mean of 23.6.", "The remaining notes are on the crystal's structure and ground state.", "Another structure of this formula, one from OQMD in space group P6_3/mmc, lies 12 meV per atom below the crystal.", "A non-collinear magnetic order, of which none was calculated, is likely to be lower.", "In its magnetic order, a distortion strains the crystal by up to 2.1% and shifts atoms by up to 0.02 Å, which is averaged out in the structure that is given."]}, "run_times": {"this_property": ["r²SCAN single point with band energies, 11 runs (12 atoms, 480 k-points, spin-polarised): from 31 s (bands at 115 k-points) to 89 s (bands at 320 k-points) on 16 vCPUs (AMD EPYC), summing to 12 min.", "BoltzTraP2, band interpolation and Boltzmann transport, 4 runs (12 atoms, 16 bands): from 6 s (115 irreducible k-points) to 37 s (2,289 irreducible k-points) on 4 vCPUs (AMD EPYC), summing to 59 s.", "Together these used 3.2 vCPU-hours."]}}